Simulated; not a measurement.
{"subject": "Segregation of P in place of W to the coincidence interface of tetragonal WSi2(110) with Si-terminated 3C-SiC(111)", "series": ["Guests in place of W at the coincidence interface of tetragonal WSi2(110) with Si-terminated 3C-SiC(111), in which the guest changes", "P in place of W at the interfaces of WSi2 (C11b), in which the other material or the faces that meet changes"], "method": "Plane-wave PAW r²SCAN, at a cutoff of 390 eV, with no spin–orbit coupling, zero-point energy or entropy. The periodic cell has 144 sites and one guest for every 0.71 nm² of the interface, 9.0 Å from its images. Its size is fixed, and its second interface, whose atoms are held, is 13.6 Å away across the WSi2. The learned potential PET-MAD proposed forms at the interface from 39 starts. r²SCAN relaxed 7 of those forms, mostly the likeliest to be lowest. The perfect crystal, in a cell of 81 sites, was searched likewise. Throughout, the perfect crystal included, the guest replaces one W atom. It may prefer another sort of site, which isn't compared here. A guest beside a vacancy wasn't tried, and a large one may lie lower there. Nor was it tried on the sites of the SiC or inside that, where it may lie lower. Relaxations ran to 0.015 eV/Å, looser than the program's default, on 6 k-points with a Gaussian smearing of 0.25 eV. Each energy is a single point on 35 k-points, at a smearing of 0.15 eV, with a search for lower electronic states, extrapolated to no smearing. In those the program solves a few k-points and interpolates to the rest, which isn't its default, and the search's trials take a coarser mesh. The other cells' meshes are about as dense. The other methods are such single points on r²SCAN's lowest structures, scaled to their own volume of WSi2: PBEsol (390 eV, lengths × 0.9988) and RPBE (390 eV, lengths × 1.011). Neighbours are an element's atoms up to 1.25 times as far as its nearest. A Bader charge is left out where the program warned that the basins are ill-defined. A segregation energy is a form's energy less that of the guest's lowest form in the perfect crystal, so a negative one means that the interface binds it. The perfect crystal's lowest form was also relaxed in r²SCAN in a cell of 432 sites. That changes its lowest energy by -0.07 eV in r²SCAN, -0.03 eV in PBEsol and -0.03 eV in RPBE, and the segregation energies count from there. Whether the guest would dissolve or precipitate isn't tested.", "known_errors": "In our tests on 6 cases at interfaces, twice the area moved the lowest segregation energy by 0.04 eV on average (8% of the mean size, and at most 0.11 eV), and the change in the work of separation by 0.07 eV on average (8% of the mean size, and at most 0.18 eV). Harder searches on other potentials found a form over 0.05 eV lower, in the bulk or at the interface, in none of 20 random cases, and on the faces in 4 of 20. None of those tests had a compound wire or SiO2. In MoSi2 and WSi2 a defect's energy can converge slowly with the cell's size. So a weak binding's sign may differ at a lower coverage. ", "lab_check": "Too few measurements could be compared to pass or fail our segregation energies at interfaces. Against the only one, a loosely measured enthalpy at Al's interface with Al₂O₃, r²SCAN bound the guest too weakly, by 57% of the measured size.", "clean_interface": {"method": "r²SCAN", "surface_cells_of_wire_and_partner": [4, 9], "angle_between_their_shortest_lattice_vectors_deg": 0.2, "wire_strain_percent": 0, "partner_principal_strains_percent": [-1.7, -2.5], "wire_thickness_A": 13.6, "partner_thickness_A": 10.5, "wire_atoms_in_a_full_layer": 12, "wire_atoms_added_at_the_interface": 0, "wires_outer_layers": [{"atoms": 12, "spacing_from_the_partners_first_layer_A": 2.44}], "pairs_across_the_interface": {"Si-C": {"shortest_A": 3.12}, "Si-Si": {"shortest_A": 2.34, "within_2.66_A": {"pairs_per_nm2": 2.8, "mean_A": 2.35}}, "W-C": {"shortest_A": 3.35}, "W-Si": {"shortest_A": 2.52, "within_3.28_A": {"pairs_per_nm2": 9.9, "mean_A": 2.79}}}, "work_of_separation_J_m2": 3.45, "work_of_parting_one_layer_within_the_wire_J_m2": 3.96, "found_by": "learned potentials' searches over translations and the number of the wire's formula units, with the lowest forms relaxed in r²SCAN. The orientation and termination were chosen, and the interface was kept sharp."}, "in_the_perfect_crystal": [{"form": "in place of W", "r²SCAN": {"site_without_the_guest": {"neighbours": "10 Si at a mean 2.61 Å and 4 W at a mean 3.21 Å", "Voronoi_volume_A3": 13.4}, "guest_off_that_site_A": 0.71, "guest_to_neighbours_A": {"Si": [2.26, 2.26, 2.3, 2.66, 2.66], "W": [2.71, 3.34, 3.34]}, "guest_Voronoi_volume_A3": 13.7, "largest_move_of_the_host_A": 0.16, "guest_Bader_charge_e": -1.43}}], "at_the_interface": [{"form": "in place of W, 0.8 Å from the plane (the roomiest site)", "such_places_per_nm2": 2.82, "r²SCAN": {"site_without_the_guest": {"neighbours": "10 Si at a mean 2.65 Å, 2 W at a mean 3.21 Å and 3 C at a mean 3.72 Å", "Voronoi_volume_A3": 14.1}, "guest_off_that_site_A": 1.0, "guest_to_neighbours_A": {"Si": [2.21, 2.21, 2.25], "C": [2.93, 3.33, 3.44]}, "guest_Voronoi_volume_A3": 15.2, "largest_move_of_the_host_A": 0.37, "guest_Bader_charge_e": -1.67, "segregation_energy_eV": -3.31}}, {"form": "in place of W, 1.1 Å from the plane", "such_places_per_nm2": 1.41, "r²SCAN": {"site_without_the_guest": {"neighbours": "10 Si at a mean 2.65 Å, 2 W at a mean 3.21 Å and 3 C at a mean 3.72 Å", "Voronoi_volume_A3": 14.0}, "guest_off_that_site_A": 0.87, "guest_to_neighbours_A": {"Si": [2.23, 2.32, 2.5, 2.74], "W": [2.73]}, "guest_Voronoi_volume_A3": 15.2, "largest_move_of_the_host_A": 0.39, "guest_Bader_charge_e": -1.33, "segregation_energy_eV": -2.7}}, {"form": "in place of W, 0.8 Å from the plane (the tightest site)", "such_places_per_nm2": 1.41, "r²SCAN": {"site_without_the_guest": {"neighbours": "9 Si at a mean 2.57 Å and 2 W at a mean 3.11 Å", "Voronoi_volume_A3": 13.3}, "guest_off_that_site_A": 0.87, "guest_to_neighbours_A": {"Si": [2.2, 2.21, 2.48, 2.49]}, "guest_Voronoi_volume_A3": 15.5, "largest_move_of_the_host_A": 0.29, "guest_Bader_charge_e": -1.57, "segregation_energy_eV": -2.45}}, {"form": "in place of W, 2.7 Å from the plane", "such_places_per_nm2": 1.41, "r²SCAN": {"site_without_the_guest": {"neighbours": "10 Si at a mean 2.62 Å and 4 W at a mean 3.21 Å", "Voronoi_volume_A3": 13.6}, "guest_off_that_site_A": 0.88, "guest_to_neighbours_A": {"Si": [2.22, 2.45, 2.47, 2.69, 2.69], "W": [2.62, 2.62]}, "guest_Voronoi_volume_A3": 14.2, "largest_move_of_the_host_A": 0.32, "guest_Bader_charge_e": -1.09, "segregation_energy_eV": -1.52}}, {"form": "in place of W, 3.5 Å from the plane", "such_places_per_nm2": 1.41, "r²SCAN": {"site_without_the_guest": {"neighbours": "10 Si at a mean 2.63 Å and 4 W at a mean 3.21 Å", "Voronoi_volume_A3": 13.6}, "guest_off_that_site_A": 0.72, "guest_to_neighbours_A": {"Si": [2.2, 2.39, 2.49, 2.64], "W": [2.71, 2.74]}, "guest_Voronoi_volume_A3": 14.2, "largest_move_of_the_host_A": 0.33, "segregation_energy_eV": -1.37}}], "lowest_form": {"segregation_energy_eV": {"r²SCAN": -3.31, "PBEsol": -2.73, "RPBE": -2.75}, "agreement": "The methods agree on the sign. In r²SCAN, PBEsol and RPBE the interface binds the guest. They span 0.58 eV, or 18% of the largest."}, "cohesion": {"method": "The cell is parted between its two materials by 13 Å of vacuum, with a dipole correction, and relaxed. The change in the work of separation is the guest's energy on the faces less that in its lowest form at the interface (Rice and Wang's measure), so a positive one strengthens it and a negative one embrittles it. This is ideal brittle parting, with no plasticity, and it matters only as far as the guest gathers there. r²SCAN relaxed 4 forms on the faces, all but one from the potential. The two materials stay joined at the cell's second interface.", "lab_check": "This sort missed its lab check, of the sign of a guest's effect on adhesion. With the guest in the lowest form that counted on either face, r²SCAN (in some cases r²SCAN+rVV10) had the right sign in 12 of 13 cases where it lowers a measured adhesion, and in 6 of 11 where it raises one (3 of 11 before we found values on oxides' faces unsound, and stopped counting them). With the guest kept on the wire's face those were 9 of 13 and 9 of 11. Most of the measurements are loose, and a bare face can be far more reactive than a real one.", "doubts": ["Some of these results are doubtful; see the notes after them."], "with_the_guest_on_the_face_of_the_wire": {"form": "1.7 Å beyond the outermost plane of the face of WSi2, with one W site left empty 3.3 Å away", "r²SCAN": {"site_without_the_guest": {"neighbours": "8 Si at a mean 2.59 Å and 2 W at a mean 3.15 Å"}, "guest_off_that_site_A": 3.29, "guest_to_neighbours_A": {"Si": [2.21, 2.21], "W": [2.63]}, "largest_move_of_the_host_A": 0.13, "guest_Bader_charge_e": -1.33, "change_in_work_function_eV": 0.56, "segregation_energy_eV": -5.96}, "change_in_work_of_separation_eV_per_guest": {"r²SCAN": -2.65, "PBEsol": -2.53, "RPBE": -2.6}, "at_this_coverage": {"r²SCAN": {"J_m2": -0.6, "percent_of_the_clean_work": -17.4}}, "agreement": "The methods agree on the sign. In r²SCAN, PBEsol and RPBE it lowers the work of this parting, which isn't the easiest. They span 0.12 eV, or 5% of the largest."}, "with_the_guest_on_the_face_of_the_other_material": {"form": "1.8 Å beyond the outermost plane of the face of SiC, with one W site left empty on the other face", "r²SCAN": {"site_without_the_guest": {"neighbours": "8 Si at a mean 2.59 Å and 2 W at a mean 3.15 Å"}, "guest_to_neighbours_A": {"Si": [2.39, 2.39, 2.4], "C": [2.74]}, "largest_move_of_the_host_A": 0.34, "guest_Bader_charge_e": -1.01, "change_in_work_function_eV": 0.13, "segregation_energy_eV": -6.68}, "change_in_work_of_separation_eV_per_guest": {"r²SCAN": -3.37, "PBEsol": -3.48, "RPBE": -3.46}, "at_this_coverage": {"r²SCAN": {"J_m2": -0.76, "percent_of_the_clean_work": -22.1}}, "agreement": "The methods agree on the sign. In r²SCAN, PBEsol and RPBE it lowers the work of separation of the interface. They span 0.11 eV, or 3% of the largest."}, "notes_on_the_results": {"doubts": ["In r²SCAN, PBEsol and RPBE, on the faces, the cell without the guest is magnetic, and the guest can change its moments."]}}, "structure": {"about": "The lowest form at the interface, relaxed in r²SCAN, in Å, from the guest outwards. The interface is normal to z.", "cell": [[9.029, 0.0, 0.0], [4.459, 7.851, 0.0], [-0.456, -0.265, 24.148]], "atoms": "P 0.00 0.00 0.00; Si 1.71 1.33 -0.41; Si 0.61 0.10 2.13; Si 1.59 -1.49 -0.57; Si -0.88 2.68 -0.34; Si 0.26 0.53 -2.78; Si -0.81 -2.77 -0.31; C -0.92 -0.74 2.68; Si -2.41 0.20 2.00; Si -3.01 1.01 -0.34; C 0.63 1.85 2.69; Si -1.89 -0.73 -2.65; Si -0.85 -2.49 2.07; C 2.14 -0.82 2.57; Si -0.89 2.68 2.04; Si -3.12 -1.46 -0.58; W 0.31 -2.07 -2.82; W 3.72 -0.10 -0.70; W -1.96 1.87 -2.72; Si 2.53 -0.74 -2.80; Si 2.09 -2.61 1.95; Si 2.08 2.76 1.95; Si 3.63 0.08 1.84; C -2.40 1.89 2.72; W 1.42 3.80 -0.56; Si 0.29 3.16 -2.71; W 2.53 1.86 -2.80; C 0.62 -3.37 2.75; Si 3.81 2.51 -0.59; Si -0.89 -0.78 4.57; C -3.88 -0.79 2.57; Si -1.93 -3.37 -2.74; C 3.64 1.86 2.52; C -2.35 -3.38 2.69; Si 0.62 1.83 4.56; Si -3.84 -2.56 1.97; Si 2.14 -0.81 4.48; Si 2.59 -3.37 -2.76; W -0.84 -0.06 -5.06; C -0.89 0.96 5.21; Si 1.41 1.25 -5.04; Si 1.42 -1.38 -5.05; W -4.19 -2.06 -2.81; C 0.64 -1.65 5.17; Si -2.40 1.84 4.57; Si 4.84 0.57 -2.79; C 2.14 0.93 5.12; Si -0.85 2.54 -5.01; Si 0.65 -3.40 4.59; Si -0.82 -2.68 -5.04; Si -5.27 -2.67 -0.53; C -2.38 -1.66 5.19; Si -3.87 -0.79 4.49; Si -3.09 1.25 -5.02; Si -3.08 -1.37 -5.01; Si 3.64 1.83 4.46; Si -2.35 -3.41 4.57; Si 5.19 2.80 1.96; W 3.68 -0.07 -5.05; C 0.59 3.57 5.17; Si 4.81 3.19 -2.75; W 1.39 3.86 -5.05; C -3.90 0.95 5.16; Si 3.65 2.55 -5.03; C -2.41 3.57 5.21; C -5.37 -3.40 2.60; W 5.92 3.88 -0.51; Si -0.90 0.93 7.10; C 3.61 3.55 5.18; Si 0.65 -1.68 7.05; Si 0.27 0.61 -7.30; Si 2.13 0.92 7.01; W 0.30 -2.00 -7.30; Si -1.96 -0.69 -7.31; C -5.38 -1.67 5.13; Si -2.37 -1.68 7.06; C 0.62 0.06 7.68; Si 2.55 -0.69 -7.32; W -1.99 1.93 -7.27; Si -5.37 -3.41 4.52; Si -5.32 -2.68 -5.05; Si 0.59 3.54 7.05; W 2.53 1.92 -7.29; Si 0.28 3.24 -7.31; C -2.39 0.04 7.75; Si -3.89 0.93 7.07; C -0.84 -2.56 7.68; Si -1.95 -3.31 -7.30; C -0.89 2.67 7.75; Si -2.41 3.53 7.09; C 2.11 2.65 7.64; C 2.15 -2.57 7.68; Si 2.56 -3.31 -7.30; C 3.64 0.05 7.67; W -4.22 -2.00 -7.29; W 5.91 3.85 -5.03; Si 3.62 3.54 7.06; Si 4.78 0.61 -7.31; C -3.88 -2.57 7.64; Si -5.38 -1.69 7.02; Si 4.78 3.24 -7.31; W -0.86 0.00 -9.53; Si 0.64 0.04 9.55; C 5.11 2.67 7.75; Si 1.41 1.29 -9.61; Si 1.40 -1.32 -9.64; Si -0.87 2.61 -9.52; Si -0.82 -2.58 9.56; Si -2.39 0.02 9.68; Si -0.83 -2.62 -9.63; Si -0.89 2.64 9.67; Si 2.11 2.63 9.50; Si -3.12 1.30 -9.52; Si 2.18 -2.59 9.55; Si -3.11 -1.34 -9.58; Si 3.63 0.02 9.55; W 3.65 -0.01 -9.55; C 2.13 -0.86 10.11; C -0.83 -0.86 10.30; W 1.38 3.92 -9.52; C 0.67 1.77 10.25; Si 3.61 2.62 -9.58; Si -3.87 -2.60 9.50; C -2.40 1.76 10.26; C 0.67 -3.43 10.30; C -2.35 -3.46 10.05; C 3.55 1.75 10.24; C -3.93 -0.91 10.24; Si 5.12 2.63 9.68; Si -5.35 -2.61 -9.60; W 5.89 3.92 -9.53; Si 0.22 0.68 -11.88; W 0.28 -1.94 -11.80; Si -2.02 -0.64 -11.78; W -2.00 1.99 -11.66; C -5.33 -3.42 10.25; Si 0.27 3.31 -11.73; Si 2.08 -0.88 12.00; W 2.50 2.00 -11.84; Si 2.52 -3.28 -11.88; Si -2.41 -3.50 11.92; W -4.23 -1.95 -11.84; Si 4.78 0.69 -11.77; Si 4.73 3.27 -11.78"}, "run_times": ["relaxations with the learned potential PET-MAD, which propose the guest's sites, 3 runs (81 to 144 atoms): 84 to 245 s each on 16 vCPUs (AMD EPYC, Intel Xeon).", "r²SCAN relaxation, 19 runs (81 to 144 atoms): 64 to 1,191 s each on 8 vCPUs (AMD EPYC, AMD EPYC 9755, Intel Xeon).", "r²SCAN single point, with a search for lower electronic states, in the DFT code, 4 runs (81 atoms): 194 to 275 s each on 8 vCPUs (AMD EPYC, Intel Xeon).", "PBEsol stresses of the perfect crystal, for its lattice, in the DFT code (3 atoms): 22 s on 16 vCPUs (AMD EPYC).", "PBEsol single point, with a search for lower electronic states, in the DFT code, 4 runs (81 atoms): 87 to 190 s each on 8 vCPUs (AMD EPYC).", "RPBE stresses of the perfect crystal, for its lattice, in the DFT code (3 atoms): 25 s on 16 vCPUs (AMD EPYC).", "RPBE single point, with a search for lower electronic states, in the DFT code, 4 runs (81 atoms): 115 to 126 s each on 8 vCPUs (AMD EPYC).", "r²SCAN single point, with a search for lower electronic states, in the DFT code, 6 runs (144 atoms): 254 to 1,008 s each on 16 vCPUs (AMD EPYC, Intel Xeon).", "PBEsol single point, with a search for lower electronic states, in the DFT code (144 atoms): 178 s on 16 vCPUs (Intel Xeon).", "PBEsol single point, with a search for lower electronic states, in the DFT code, 2 runs (144 atoms): 21 to 45 s each on one H200.", "RPBE single point, with a search for lower electronic states, in the DFT code (144 atoms): 516 s on 16 vCPUs (AMD EPYC).", "RPBE single point, with a search for lower electronic states, in the DFT code, 2 runs (144 atoms): 16 to 47 s each on one H200.", "r²SCAN single point, with a search for lower electronic states, in the DFT code (144 atoms): 60 s on one H200.", "r²SCAN single point, with a search for lower electronic states, in the DFT code, 4 runs (144 to 432 atoms): 40 to 61 s each on one H100.", "PBEsol single point, with a search for lower electronic states, in the DFT code, 4 runs (144 to 432 atoms): 21 to 55 s each on one H100.", "RPBE single point, with a search for lower electronic states, in the DFT code, 4 runs (144 to 432 atoms): 25 to 53 s each on one H100.", "r²SCAN relaxation (432 atoms): 18 s on one H100."]}